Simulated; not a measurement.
{"formula": "Fe2Pt4Cu3", "space_group": "C2/m", "property": "plasma frequency and Fermi velocity", "method": {"name": "r²SCAN", "program": "The DFT code and BoltzTraP2 26.3.1", "known_error": "In our tests on 28 metals, its plasma frequencies missed the measured ones by 13% in the median and were mostly too high, most of all in the magnets Fe and FeSn, at 1.7 and 2.6 times the measured."}, "notes": ["BoltzTraP2 interpolated the bands from 3924 irreducible k-points. The sums over the Fermi surface are at 300 K, without spin–orbit coupling. The plasma frequency is Drude's, unscreened. All electrons are taken to have one mean free path λ, which isn't calculated. Correlations that make electrons heavier are left out.", "These are the figures of the magnetic order that is given, and can change much with that order.", "The remaining notes are on the crystal's structure and ground state.", "r²SCAN puts the magnetic metals Cr, Fe and Co too low in energy beside many of their compounds, so one that has been made can seem unstable, most of all where that element is among its competing phases.", "r²SCAN can give a metal moments that are too large, or that the real one lacks, and can choose the wrong order."], "structure": {"cell": {"a": 8.174, "b": 3.862, "c": 7.95, "beta": 104.66}, "sites": [["Fe", "4i", 0.3298, 0, 0.7758], ["Pt", "4i", 0.0091, 0, 0.3328], ["Pt", "4i", 0.3344, 0, 0.1127], ["Cu", "2a", 0, 0, 0], ["Cu", "4i", 0.3368, 0, 0.4513]], "relaxed_in": "r²SCAN", "starting_structure": "a calculated one from the Alexandria database"}, "values": {"plasma_frequency_eV": 5.07, "rms_fermi_velocity_1e5_m_per_s": 5.87, "resistivity_times_mean_free_path_1e-16_ohm_m2": 13.2, "lowest_plasma_frequency_eV": 4.66, "highest_plasma_frequency_eV": 5.57, "resistivity_times_mean_free_path_along_best_axis_1e-16_ohm_m2": 11.0, "resistivity_times_mean_free_path_along_worst_axis_1e-16_ohm_m2": 14.9, "spin_polarisation_of_current_percent": 52}, "ground_state": {"method": "r²SCAN", "program": "dft", "energy_above_hull_meV_per_atom": 43, "magnetic_order": "ferromagnetic"}, "notes_on_the_results": {"notes": ["The plasma frequency is 5.57 eV at 16° from [10−1], 4.94 at 15° from [101] and 4.66 along b, with a root mean square of 5.07.", "The resistivity times λ is 11.0 × 10⁻¹⁶ Ω m² at 12° from c, 14.5 along b and 14.9 at 12° from the normal to the bc plane, with a harmonic mean of 13.2.", "The mean plasma frequency is 4.42 eV for the majority spin and 2.49 eV for the minority spin, which add in squares. In these sums the two spins have 0.12 and 0.26 states per eV and atom, with root-mean-square velocities of 9.03 and 3.50 × 10⁵ m/s. With one relaxation time, the current's spin polarisation is 52%, in favour of the majority spin."]}, "run_times": {"this_property": ["r²SCAN single point with band energies, 19 runs (9 atoms, 768 k-points, spin-polarised): from 24 s (bands at 392 k-points) to 47 s (bands at 393 k-points) on 16 vCPUs (AMD EPYC), summing to 12 min.", "BoltzTraP2, band interpolation and Boltzmann transport, 3 runs (9 atoms, 11 bands): from 25 s (164 irreducible k-points) to 32 s (1,214 irreducible k-points) on 4 vCPUs (AMD EPYC), summing to 84 s.", "BoltzTraP2, band interpolation and Boltzmann transport (9 atoms, 11 bands, 3,924 irreducible k-points): 79 s on 32 vCPUs (AMD EPYC).", "Together these used 3.9 vCPU-hours."]}}